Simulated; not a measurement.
{"material": "amorphous SiO₂/largely crystalline HfO₂ with an oxide layer of 50% Ga and 50% Sc", "family": "dipole layers between amorphous silica and largely crystalline hafnia", "design": {"dopant": "Ga", "codopant": "Sc", "share": 50}, "added_cations_1e14_per_cm2": {"Ga": 3.63, "Sc": 3.63}, "method": "Learned potentials made this structure. NEP89 quenched the two films, and PET-MAD relaxed them, and then, with every mass set to 25 u, melted the middle of the stack at 5000 K, held it at 3200 K for 4.5 ps, cooled it to 1400 K in 9 ps and then to 100 K, and relaxed it. r²SCAN at 500 eV (PAW, Γ point, dipole correction) then relaxed it for up to 12 steps, towards 0.12 eV/Å. Atoms tagged 0 stayed where the potentials put them, and those tagged 2 moved as one body. The undoped stacks' and crystalline oxides' values were calculated beforehand in the DFT code, with the same PAW files. A threshold shift is the vacuum step of a blank, which is the same stack with a layer of HfO₂, less this stack's.", "check_against_measurements": "This method missed its check: for six elements, differences between mean shifts were 0.32 V off, where 0.25 was allowed and predicting no change gives 0.44. That supports a large change's direction, and not its size. The other quantities are unchecked. No measured shift was compared for Ga. Measured with Sc alone, in other stacks: −0.05 V for a whole film of its oxide, with fixed charge taken out (Adachi et al., ECS Transactions 11(4), 157, 2007).", "limits": "There is no silicon channel, gate metal or fixed charge, and the layer was put at the interface by hand. The potentials have no explicit long-range electrostatics. PET-MAD's energies favour large dipoles more than r²SCAN's do, so it probably exaggerates differences between layers. The slab's free faces can set its gap. The melt's height is fixed by an assumed volume for each oxide, which the added thickness mostly repeats.", "note": "This is one small glass. Its step scatters from glass to glass by 0.6 to 1.2 V, depending on the layer, so only the mean of many is a prediction. A state's shares are as the DFT code divides it among the atoms, and another division would give other shares.", "zero_of_the_shifts": "The blank only adds HfO₂ to HfO₂, which should shift nothing, yet its vacuum step lies 0.26 ± 0.05 V from that of the stack with no layer, for an unknown cause. So the zero of these shifts is unsure by about that much, and those from the blank were mostly more negative than the measured ones. This layer's mean shift is negative from the blank and positive from the stack with no layer, so the calculation doesn't show which way it moves a threshold.", "threshold_shift_of_all_cells_V": {"mean": -0.052, "standard_error": 0.061, "cells": 126, "mean_from_the_stack_with_no_layer": 0.207}, "r2SCAN": {"vacuum_step_hafnia_less_silica_eV": -1.766, "slab_gap_eV": 3.883, "highest_filled_state_shares": {"O": 0.95, "Si": 0.01, "Hf": 0.01, "Ga": 0.01, "Sc": 0.02}, "lowest_empty_state_shares": {"O": 0.39, "Si": 0.0, "Hf": 0.61, "Ga": 0.0, "Sc": 0.0}, "threshold_shift_V": 0.992, "largest_force_left_eV_per_angstrom": 0.108, "dopants": {"Ga": {"effective_coordination_number": 4.05, "oxygen_bond_angstrom": 1.853, "share_of_its_oxygens_on_Si": 0.33, "share_of_its_oxygens_on_Hf": 0.6}, "Sc": {"effective_coordination_number": 4.87, "oxygen_bond_angstrom": 2.052, "share_of_its_oxygens_on_Si": 0.19, "share_of_its_oxygens_on_Hf": 0.76}}, "Si_O_Si_bridges": 44, "oxygens_on_one_Si": 8, "O_O_bonds": 0}, "structure_from_the_learned_potentials": {"cell_angstrom": [10.5, 10.5, 29.0], "elements": "O O O O O O Si O O O O Si O Si O O O O O O Si Si O O O Si O O Si Si O O Si O O O Si Si O O O Si O Si O Si O O O O O Si Si Si O O Si Si O Si O Si O Si O O O Si O O O Si O O O Hf O O O Hf Hf Hf O O O Hf Hf O O O O O O O O O O O Hf O O Hf O Hf O Hf O O Hf Hf O O Hf O O Hf Hf Hf O O O O O Hf Hf Hf O O O O O O Hf O O O Hf Hf O O Hf Hf O O Ga O O O Ga Sc O Ga O O Ga O O O O Sc O O Sc Sc", "tags": "10001101011011010100010001101011110100110100101110011000110110110010001012112222121121221212222111111221211221212112211222212111121221121112221211111111111111111111", "positions_angstrom": [[0.548, 5.117, 13.299], [0.661, 9.747, 8.334], [6.392, 0.08, 6.069], [7.056, 6.276, 7.959], [9.89, 2.055, 11.662], [6.571, 4.27, 9.679], [3.548, 4.322, 8.58], [3.002, 0.996, 12.73], [1.014, 5.761, 5.711], [1.49, 9.797, 11.023], [6.079, 8.712, 13.041], [2.032, 4.522, 6.01], [4.794, 7.253, 11.196], [6.824, 9.68, 10.138], [0.21, 8.219, 6.216], [8.607, 2.042, 9.537], [8.786, 9.761, 7.059], [3.695, 5.354, 9.8], [6.623, 9.384, 8.483], [3.448, 2.837, 9.228], [7.683, 5.137, 8.89], [4.842, 8.677, 11.914], [4.848, 4.446, 7.611], [6.923, 8.059, 6.133], [3.56, 4.6, 5.358], [10.349, 5.576, 9.542], [5.447, 4.899, 11.878], [0.083, 6.417, 8.122], [1.505, 10.484, 9.553], [8.781, 2.547, 8.083], [7.666, 8.505, 10.957], [2.954, 5.668, 12.289], [2.235, 10.101, 12.471], [3.433, 8.975, 12.6], [0.452, 0.403, 5.955], [1.6, 3.547, 11.55], [10.4, 6.648, 6.512], [6.131, 1.59, 6.636], [0.046, 3.938, 9.614], [8.369, 9.563, 13.58], [1.228, 3.154, 5.561], [1.448, 5.135, 11.989], [7.602, 1.926, 7.195], [0.953, 1.858, 6.522], [0.823, 6.049, 10.76], [5.069, 4.354, 6.004], [8.772, 5.805, 9.899], [5.314, 9.714, 10.754], [5.196, 2.402, 11.245], [2.431, 1.623, 7.131], [10.278, 2.245, 7.576], [0.521, 2.754, 10.646], [8.366, 1.849, 11.091], [3.51, 1.493, 8.324], [5.62, 2.829, 5.684], [5.017, 1.381, 7.79], [7.683, 8.419, 12.591], [6.176, 3.648, 11.129], [8.871, 6.285, 6.026], [4.213, 5.769, 11.281], [1.005, 1.506, 9.774], [7.275, 6.494, 6.367], [8.164, 6.942, 13.026], [7.858, 6.163, 14.434], [2.263, 4.556, 7.622], [8.531, 4.134, 7.951], [7.55, 0.449, 10.944], [10.399, 9.663, 6.888], [6.222, 5.468, 5.612], [3.064, 0.186, 9.133], [1.168, 10.012, 13.696], [7.186, 9.444, 6.948], [7.919, 0.636, 15.987], [3.962, 10.155, 23.63], [2.597, 9.593, 18.622], [9.204, 7.471, 19.482], [9.198, 2.508, 21.628], [7.458, 7.715, 23.584], [7.464, 10.158, 23.632], [5.71, 3.756, 23.212], [5.801, 2.571, 19.531], [7.461, 1.097, 22.107], [9.145, 5.972, 18.168], [0.177, 3.633, 19.199], [3.96, 2.462, 23.579], [7.242, 2.657, 15.394], [3.964, 6.342, 22.106], [9.211, 10.478, 21.818], [5.864, 6.747, 17.756], [3.959, 4.905, 23.638], [7.742, 8.743, 18.764], [2.204, 2.502, 21.627], [0.465, 4.902, 23.642], [9.206, 7.756, 21.627], [5.713, 10.479, 21.815], [7.312, 1.153, 19.889], [0.503, 6.481, 20.027], [6.273, 9.247, 16.202], [1.97, 2.647, 19.525], [7.368, 6.528, 20.017], [6.503, 4.355, 16.403], [5.714, 9.007, 23.204], [5.707, 2.505, 21.624], [3.889, 5.634, 18.007], [7.46, 4.907, 23.642], [9.11, 2.374, 19.342], [3.953, 1.639, 19.85], [0.455, 2.46, 23.583], [9.208, 3.757, 23.217], [5.881, 7.92, 19.49], [5.713, 5.226, 21.822], [2.142, 1.548, 17.901], [7.461, 6.345, 22.112], [4.015, 6.965, 19.791], [8.302, 3.103, 17.483], [2.215, 9.004, 23.205], [0.465, 6.339, 22.11], [10.373, 3.78, 14.606], [0.479, 10.433, 16.182], [2.22, 7.751, 21.62], [7.454, 2.464, 23.585], [3.968, 7.713, 23.578], [9.213, 5.23, 21.83], [1.998, 7.904, 19.464], [3.961, 1.093, 22.105], [3.89, 0.437, 17.842], [0.164, 8.797, 19.054], [8.271, 7.069, 15.72], [0.469, 1.249, 20.011], [0.47, 7.71, 23.577], [9.178, 0.659, 18.254], [2.213, 5.224, 21.82], [9.212, 9.008, 23.21], [8.921, 2.276, 14.405], [7.575, 3.716, 19.808], [0.463, 10.151, 23.635], [7.401, 4.862, 18.152], [7.274, 0.048, 17.904], [5.746, 1.535, 17.712], [2.209, 10.476, 21.816], [0.46, 1.092, 22.109], [2.211, 3.756, 23.212], [2.128, 6.751, 17.889], [5.714, 7.754, 21.62], [1.953, 0.593, 15.152], [3.759, 5.431, 16.088], [0.922, 2.044, 14.634], [2.585, 4.342, 18.724], [6.889, 10.098, 14.698], [9.838, 0.488, 14.651], [5.343, 4.366, 18.797], [5.165, 4.89, 15.178], [6.164, 6.374, 14.637], [5.351, 9.67, 18.74], [6.548, 7.477, 16.206], [3.565, 0.365, 15.897], [5.454, 3.374, 14.29], [7.573, 3.082, 11.774], [6.217, 1.132, 14.097], [0.641, 5.224, 18.031], [8.358, 4.64, 14.482], [0.374, 4.507, 16.279], [0.624, 0.054, 18.166], [4.702, 1.924, 13.063]]}, "structure_after_r2SCAN": {"cell_angstrom": [10.5, 10.5, 29.0], "elements": "O O O O O O Si O O O O Si O Si O O O O O O Si Si O O O Si O O Si Si O O Si O O O Si Si O O O Si O Si O Si O O O O O Si Si Si O O Si Si O Si O Si O Si O O O Si O O O Si O O O Hf O O O Hf Hf Hf O O O Hf Hf O O O O O O O O O O O Hf O O Hf O Hf O Hf O O Hf Hf O O Hf O O Hf Hf Hf O O O O O Hf Hf Hf O O O O O O Hf O O O Hf Hf O O Hf Hf O O Ga O O O Ga Sc O Ga O O Ga O O O O Sc O O Sc Sc", "tags": "10001101011011010100010001101011110100110100101110011000110110110010001012112222121121221212222111111221211221212112211222212111121221121112221211111111111111111111", "positions_angstrom": [[0.348, 4.881, 13.232], [0.661, 9.747, 8.334], [6.392, 0.08, 6.069], [7.056, 6.276, 7.959], [9.834, 2.134, 11.678], [6.553, 4.287, 9.66], [3.548, 4.322, 8.58], [2.608, 0.945, 12.486], [1.014, 5.761, 5.711], [1.387, 9.6, 10.892], [5.867, 8.473, 12.978], [2.032, 4.522, 6.01], [4.604, 7.224, 11.088], [6.774, 9.656, 10.134], [0.21, 8.219, 6.216], [8.601, 2.005, 9.527], [8.786, 9.761, 7.059], [3.58, 5.338, 9.803], [6.623, 9.384, 8.483], [3.448, 2.837, 9.228], [7.683, 5.137, 8.89], [4.673, 8.627, 11.826], [4.848, 4.446, 7.611], [6.923, 8.059, 6.133], [3.56, 4.6, 5.358], [10.347, 5.563, 9.539], [5.329, 4.836, 11.812], [0.083, 6.417, 8.122], [1.498, 10.454, 9.533], [8.781, 2.547, 8.083], [7.518, 8.394, 10.901], [2.863, 5.621, 12.353], [1.995, 9.97, 12.37], [3.315, 8.988, 12.561], [0.452, 0.403, 5.955], [1.634, 3.509, 11.5], [10.4, 6.648, 6.512], [6.131, 1.59, 6.636], [0.039, 3.918, 9.6], [8.09, 9.288, 13.526], [1.228, 3.154, 5.561], [1.362, 5.056, 12.014], [7.602, 1.926, 7.195], [0.953, 1.858, 6.522], [0.788, 6.014, 10.79], [5.069, 4.354, 6.004], [8.772, 5.793, 9.9], [5.255, 9.711, 10.762], [5.16, 2.327, 11.055], [2.431, 1.623, 7.131], [10.278, 2.245, 7.576], [0.513, 2.736, 10.636], [8.32, 1.832, 11.075], [3.51, 1.493, 8.324], [5.62, 2.829, 5.684], [5.017, 1.381, 7.79], [7.477, 8.171, 12.508], [6.097, 3.604, 11.063], [8.871, 6.285, 6.026], [4.084, 5.725, 11.284], [0.965, 1.452, 9.809], [7.275, 6.494, 6.367], [7.844, 6.664, 12.906], [7.443, 5.887, 14.296], [2.263, 4.556, 7.622], [8.531, 4.134, 7.951], [7.558, 0.387, 10.935], [10.399, 9.663, 6.888], [6.222, 5.468, 5.612], [3.064, 0.186, 9.133], [0.89, 9.73, 13.518], [7.186, 9.444, 6.948], [7.35, 0.278, 15.828], [3.231, 9.575, 23.395], [1.905, 9.032, 18.453], [8.497, 6.942, 19.245], [8.467, 1.928, 21.394], [6.727, 7.134, 23.35], [6.733, 9.577, 23.398], [4.978, 3.176, 22.978], [5.1, 2.057, 19.314], [6.73, 0.517, 21.872], [8.449, 5.458, 17.93], [-0.521, 3.09, 19.004], [3.229, 1.882, 23.345], [6.751, 2.265, 15.21], [3.233, 5.762, 21.872], [8.48, 9.898, 21.584], [5.183, 6.267, 17.504], [3.228, 4.325, 23.403], [7.031, 8.198, 18.54], [1.473, 1.922, 21.392], [-0.266, 4.322, 23.407], [8.475, 7.176, 21.392], [4.982, 9.899, 21.58], [6.605, 0.61, 19.685], [-0.213, 5.912, 19.794], [5.719, 8.856, 16.012], [1.269, 2.11, 19.29], [6.654, 5.96, 19.778], [5.97, 3.978, 16.162], [4.983, 8.427, 22.97], [4.976, 1.925, 21.389], [3.195, 5.086, 17.712], [6.728, 4.326, 23.407], [8.418, 1.835, 19.137], [3.242, 1.096, 19.642], [-0.276, 1.88, 23.348], [8.477, 3.176, 22.982], [5.166, 7.367, 19.262], [4.982, 4.646, 21.588], [1.448, 0.999, 17.69], [6.73, 5.765, 21.877], [3.31, 6.386, 19.542], [7.629, 2.598, 17.311], [1.484, 8.424, 22.97], [-0.266, 5.759, 21.875], [9.931, 3.438, 14.316], [-0.088, 9.954, 15.999], [1.489, 7.171, 21.385], [6.723, 1.883, 23.35], [3.237, 7.132, 23.343], [8.482, 4.649, 21.595], [1.3, 7.323, 19.228], [3.23, 0.513, 21.87], [3.219, -0.111, 17.714], [-0.529, 8.228, 18.833], [7.757, 6.822, 15.588], [-0.225, 0.697, 19.791], [-0.261, 7.13, 23.342], [8.496, 0.102, 18.084], [1.482, 4.644, 21.585], [8.481, 8.428, 22.975], [8.421, 1.954, 14.198], [6.859, 3.166, 19.618], [-0.268, 9.571, 23.401], [6.714, 4.364, 17.986], [6.596, -0.455, 17.696], [5.06, 1.008, 17.551], [1.478, 9.896, 21.581], [-0.271, 0.511, 21.875], [1.48, 3.175, 22.978], [1.434, 6.199, 17.64], [4.983, 7.174, 21.385], [1.42, 0.203, 15.081], [3.22, 4.908, 15.798], [0.418, 1.664, 14.546], [1.9, 3.774, 18.43], [6.402, 9.728, 14.526], [9.336, 0.18, 14.523], [4.652, 3.84, 18.531], [4.696, 4.552, 14.897], [5.728, 6.046, 14.44], [4.664, 9.122, 18.548], [5.997, 7.082, 16.057], [3.01, -0.172, 15.78], [5.097, 3.075, 13.98], [7.482, 3.046, 11.73], [5.743, 0.764, 13.907], [-0.055, 4.687, 17.834], [7.985, 4.39, 14.317], [-0.213, 4.015, 16.065], [-0.056, -0.504, 17.98], [4.414, 1.678, 12.731]]}, "run_times": ["melt and quench of 2 cells with the learned potential PET-MAD, 64 runs (164 atoms): 2,582 to 6,351 s each on 4 vCPUs (AMD EPYC, Intel Xeon).", "r²SCAN relaxation, 127 runs (164 atoms): 113 to 1,102 s each on 16 vCPUs (AMD EPYC, Intel Xeon).", "HSE06 single point, 4 runs (164 atoms): 692 to 893 s each on 16 vCPUs (AMD EPYC, Intel Xeon)."]}